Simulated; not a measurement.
{"formula": "ZnInSnCl5", "space_group": "C2/c", "property": "vacancy", "of": {"defect": "In vacancy", "charge": 0}, "method": {"name": "r²SCAN+rVV10 supercell, relaxed in a fixed cell", "program": "dft", "known_error": "In 25 pure metals the vacancy's energy was 0.3 eV from the measured one on average and up to 1.1 eV off, and five vacancies other than O's in compounds with a gap were 0.2 to 1.1 eV too low; no alloy or metallic compound was checked, and of magnetic compounds only two oxides, whose O vacancies were 0.3 and 0.9 eV too high."}, "notes": ["Only the neutral defect was calculated, though in a crystal with a gap a charged one may cost less.", "The values leave out spin–orbit coupling.", "The remaining notes are on the crystal's structure and ground state.", "The gap of a halide in r²SCAN+rVV10 is typically 25 to 35% too narrow, by our tests."], "values": {"formation_energy_with_its_atom_put_in_its_element_eV": null, "element_as": null, "change_of_net_moment_muB": null}, "structure": {"cell": {"a": 8.878, "b": 12.123, "c": 9.565, "beta": 114.18}, "sites": [["Zn", "4e", 0, 0.3166, 0.25], ["In", "4e", 0, 0.6495, 0.25], ["Sn", "4a", 0, 0, 0], ["Cl", "4e", 0, 0.8918, 0.25], ["Cl", "8f", 0.1284, 0.2115, 0.1351], ["Cl", "8f", 0.1749, 0.4215, 0.4473]], "relaxed_in": "r²SCAN+rVV10", "starting_structure": "a calculated one from the Alexandria database"}, "ground_state": {"method": "r²SCAN+rVV10", "program": "dft", "energy_above_hull_meV_per_atom": 75, "magnetic_order": "none"}, "notes_on_the_results": {"notes": ["Its energy isn't settled. Of the 45 atoms over 5.0 Å away, it moves 12 by more than the 0.5 Å that is allowed. The largest such move is In's 0.93 Å, so the supercell may be too small for it, or the crystal unstable. The crystal itself has a lower form, into which the defect lets it relax. With the atom put back, the supercell of 64 atoms relaxes to 5 meV per atom under the crystal, or 0.32 eV in all. There Cl has moved furthest, by 0.93 Å, and to within 0.1 Å the space group is C2. In a supercell of 64 atoms that repeats every 12.1 Å, the calculation gave 1.39 eV for the vacancy, against fcc In (space group Fm-3m). The vacancy is set against the supercell relaxed without it, which lies 0.32 eV under the undistorted crystal. The cell's net moment changed by 1.00 μB. A lone vacancy's energy in this crystal may be very different, so nothing here counts as a value. A learned potential (PET-OMat) finds the crystal itself ready to distort, as DFT does, so DFT started from the undistorted crystal. Other minima weren't looked for, and one may be lower."]}, "run_times": {"this_property": ["The learned potential PET-OMat, relaxations of a supercell with a vacancy (63 atoms, 1 defect position): 1.9 min on 16 vCPUs (AMD EPYC).", "r²SCAN+rVV10 relaxation in a fixed cell, 3 runs (4 k-points): from 29 s (64 atoms, 13 steps) to 71 s (63 atoms, 16 steps) on 16 vCPUs, summing to 2.4 min.", "r²SCAN+rVV10 single point, 5 runs: from 17 s (16 atoms, 4×4×4 k-mesh) to 2.0 min (63 atoms, 16 k-points, spin-polarised) on 16 vCPUs, summing to 4.5 min.", "r²SCAN+rVV10 single point (16 atoms, 16 k-points): 9 s on 4 vCPUs (AMD EPYC).", "Together these used 2.4 vCPU-hours.", "Its runs, timed or not, include those on the perfect crystal, but not any shared ones behind its element's energy."]}}